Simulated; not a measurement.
{"formula": "La3NiAl4", "space_group": "Pmmn", "property": "electric field gradients and quadrupole couplings", "method": {"name": "r²SCAN", "program": "our DFT code", "known_error": "In our tests on 74 crystals, 83 quadrupole couplings of various elements lay typically 10% from the measured ones, and within 25% four times in five, though small ones can be far off."}, "notes": ["The gradients are for atoms at rest. Vzz is the tensor's principal value of largest size. A coupling is the size of eQVzz/h, for the isotope's tabulated quadrupole moment Q (Stone, IAEA, INDC(NDS)-0833, 2021). A site's number counts its element's sites in the structure's order.", "The gradient at Ni is less sure than the known error says. In our repeats of gradients over 0.3 × 10²¹ V/m² that passed our other checks, our DFT code's and VASP's sizes differed by over a quarter at 17 of 48 sites of Ni and 12 of 44 of Ir, against 4% of all others."], "caution": "Some of these results are doubtful; see the notes after them.", "values": {"sites": {"La1": {"Vzz_1e21_V_per_m2": 25.0, "asymmetry": 0.83, "isotope": "139La", "quadrupole_coupling_size_MHz": 125, "highest_NQR_line_MHz": 24.7}, "La2": {"Vzz_1e21_V_per_m2": 10.0, "asymmetry": 0.15, "isotope": "139La", "quadrupole_coupling_size_MHz": 49.9, "highest_NQR_line_MHz": 10.7}, "Ni": {"Vzz_1e21_V_per_m2": 11.9, "asymmetry": 0.01, "isotope": "61Ni", "quadrupole_coupling_size_MHz": 46.7, "highest_NQR_line_MHz": 23.4}, "Al1": {"Vzz_1e21_V_per_m2": 0.74, "asymmetry": 0.97, "isotope": "27Al", "quadrupole_coupling_size_MHz": 2.62, "highest_NQR_line_MHz": 0.697}, "Al2": {"Vzz_1e21_V_per_m2": -1.5, "asymmetry": 0.8, "Vzz_axis": "at 19° to its shortest bond (to Ni)", "isotope": "27Al", "quadrupole_coupling_size_MHz": 5.32, "highest_NQR_line_MHz": 1.45}}}, "structure": {"origin_choice": 2, "cell": {"a": 5.768, "b": 11.042, "c": 6.143}, "sites": [["La", "2a", 0.25, 0.25, 0.0345], ["La", "4e", 0.25, 0.5148, 0.6989], ["Ni", "2b", 0.25, 0.75, 0.816], ["Al", "4e", 0.25, 0.626, 0.1763], ["Al", "4f", 0.0059, 0.25, 0.522]], "relaxed_in": "r²SCAN", "starting_structure": "a calculated one from the Alexandria database"}, "ground_state": {"method": "r²SCAN", "program": "our DFT code", "energy_above_hull_meV_per_atom": 86, "magnetic_order": "none"}, "notes_on_the_results": {"notes": ["By Löwdin's projections, Al1's p orbital along the axis of Vzz holds 0.76 electrons, and the two across it 0.77 each on average; Al2's p orbital along the axis of Vzz holds 0.84 electrons, and the two across it 0.73 each on average. These counts move charge from anions to cations, so they compare only between sites with like neighbours, and to about 0.03 electron. In our tests an imbalance of under 0.2 electron followed the gradient poorly.", "At La1, La2 and Ni, a coarser mesh of k-points may change the gradient by up to a quarter, or by 0.04 × 10²¹ V/m² where it is small.", "Where the asymmetry is near 1, Vzz's sign and axis say little."]}, "run_times": {"this_property": ["Our DFT code, r²SCAN single point with electric field gradients, 2 runs (16 atoms): 10 s (252 k-points) and 13 s (540 k-points) on 16 vCPUs (AMD EPYC).", "Our DFT code, r²SCAN single point (16 atoms, 252 k-points): 38 s on 16 vCPUs (Intel Xeon).", "Together these used 16 vCPU-minutes."]}}